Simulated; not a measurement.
{"formula": "Sr2(CN2)ICl", "space_group": "Cm", "property": "spin–orbit splittings at the band edges", "method": {"name": "r²SCAN with spin–orbit coupling", "program": "dft", "known_error": "In our tests on 11 semiconductors with no atom heavier than tellurium, r²SCAN's split-off energies were typically 5% under the measured ones (in Carrier and Wei, arXiv:cond-mat/0403409), while its gaps are usually too narrow, and its spin splittings have had only one test against measurement (Sakano et al., arXiv:1205.3005)."}, "notes": ["The bands, and so the gap, were made self-consistent with spin–orbit coupling, with no atom moved.", "Coordinates of k are in the reciprocal axes of the conventional cell.", "The remaining notes are on the crystal's structure and ground state.", "The gap in r²SCAN is typically 20 to 30% too narrow, by our tests."], "values": {"r²SCAN_gap_without_the_coupling_eV": 4.6, "r²SCAN_gap_with_the_coupling_eV": 4.57, "valence_top_at": "zone-boundary point k = (1, 0, −0.5)", "conduction_bottom_at": "Γ", "valence_spin_splitting_meV": 0, "valence_spin_splitting_coefficient_α_eV_Å": 0.05, "conduction_spin_splitting_meV": 0, "conduction_spin_splitting_coefficient_α_eV_Å": "under 0.05"}, "structure": {"cell": {"a": 9.608, "b": 4.33, "c": 8.519, "beta": 96.26}, "sites": [["Sr", "2a", 0, 0, 0], ["Sr", "2a", 0.3714, 0, 0.6154], ["C", "2a", 0.683, 0, 0.8189], ["N", "2a", 0.5655, 0, 0.8638], ["N", "2a", 0.8002, 0, 0.7742], ["I", "2a", 0.3195, 0, 0.1997], ["Cl", "2a", 0.0616, 0, 0.5308]], "relaxed_in": "r²SCAN", "starting_structure": "a calculated one from the Open Quantum Materials Database"}, "ground_state": {"method": "r²SCAN", "program": "dft", "energy_above_hull_meV_per_atom": 15, "magnetic_order": "none"}, "notes_on_the_results": {"notes": ["Without the coupling, neither edge is a threefold level that lies clear of the other bands, so no split-off energy is given.", "Spins at the valence edge: the band's two branches lie within 1 meV of each other. Near the zone-boundary point k = (1, 0, −0.5) they part by 2αk, with a linear coefficient α of 0.05 eV Å along [0 1 0], under 0.05 along [1 0 0], and next to nothing at right angles to both. The spins mix Rashba's pattern with Dresselhaus's. Their component along any one axis makes up at most 81% of their squared length, with each direction of k weighted by its splitting squared. But the spin–orbit field that splits the branches keeps less to one axis than the spins do, since they follow it more fully along some axes than along others. The field's share, which is the largest α² over the sum of α² along α's three principal axes, is 58%, and counts as the overall share. Rashba's pattern makes up 61% of the spins' squared length, with the same weights.", "Spins at the conduction edge: the band's two branches lie within 1 meV of each other. Near Γ they have no splitting that is linear in k, or one with a coefficient under 0.05 eV Å. The fit gives about 0.044, which is too small to be resolved here."]}, "run_times": {"this_property": ["r²SCAN+SOC single point with band energies (7 atoms, 72 k-points, with a search for the band edges over many further k-points): 31 s on 16 vCPUs (Intel Xeon)."]}}